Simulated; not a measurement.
{"formula": "Sc4C2BiSb", "space_group": "P-6m2", "property": "relaxed structure and formation energy", "method": {"name": "r²SCAN", "program": "dft", "known_error": "On compounds other than oxides and halides in our tests, it missed measured formation enthalpies by 0.06 eV per atom and volumes by 1.6% on average. Its competing phases and elements may have used any of our builds. Put on one zero, their energies agreed within 0.13 meV per atom in nine of ten, but about one magnetic run in fifty ended in another state."}, "notes": ["A learned potential took the relaxation's first steps, and DFT finished it. No distortion of lower symmetry was looked for, except any that an order of spins or orbitals brings, so the crystal may be unstable against one.", "The values with spin–orbit coupling rest on a further run, with no atom moved. All the others leave it out.", "The hull is built from a list of measured and predicted phases of these elements, in the same method. Most of those were relaxed by a learned potential and then loosely by DFT, which in a few left the potential's cell as it was.", "In our tests the cohesive energies of 22 transition metals missed by 0.4 eV per atom on average, and a compound carries its elements' errors in proportion.", "Without spin–orbit coupling, which lowers free atoms of Tl, Pb, Bi and Po, the cohesive energy is too high.", "The states at the Fermi level are averaged over about 0.1 eV.", "A label such as Sc1 counts that element's sites, in the structure's order.", "Our list of phases has no other structure of this formula, so none was compared."], "structure": {"cell": {"a": 3.437, "c": 14.392}, "sites": [["Sc", "2g", 0, 0, 0.338], ["Sc", "2h", "1/3", "2/3", 0.173], ["C", "2i", "2/3", "1/3", 0.2537], ["Bi", "1a", 0, 0, 0], ["Sb", "1d", "1/3", "2/3", 0.5]], "relaxed_in": "r²SCAN", "before_relaxation": {"source": "a calculated one from the Open Quantum Materials Database", "space_group": "P-6m2", "cell": {"a": 3.431, "c": 14.522}, "sites": [["Sc", "2g", 0, 0, 0.3364], ["Sc", "2h", "1/3", "2/3", 0.1729], ["C", "2i", "2/3", "1/3", 0.2534], ["Bi", "1a", 0, 0, 0], ["Sb", "1d", "1/3", "2/3", 0.5]]}}, "values": {"formation_energy_eV_per_atom": -0.826, "energy_above_hull_meV_per_atom": 2, "cohesive_energy_eV_per_atom": 5.35, "band_gap_eV": 0.0, "states_at_fermi_level_per_eV_per_atom": 0.27, "unenhanced_sommerfeld_coefficient_mJ_per_K2_per_mol_of_atoms": 0.64, "density_g_per_cm3": 6.03, "volume_Å3_per_atom": 18.4, "magnetic_order": "none", "formation_energy_with_spin_orbit_eV_per_atom": -0.819, "band_gap_with_spin_orbit_eV": 0.0, "states_at_fermi_level_with_spin_orbit_per_eV_per_atom": 0.28, "dimensions_of_bonding": 3, "is_polar": false, "nearest_neighbours_Å": {"Sc–C": 2.3, "Sc–Sb": 3.06, "Sc–Bi": 3.18}, "neighbours": {"Sc1": "3 C at 2.33 Å, 3 Sb at 3.06 Å and 9 Sc (3 at 3.09 and 6 at 3.44 Å)", "Sc2": "3 C at 2.30 Å, 9 Sc (3 at 3.09 and 6 at 3.44 Å) and 3 Bi at 3.18 Å", "C": "6 Sc (3 at 2.30 and 3 at 2.33 Å) [CSc₆ octahedron, angles 84 to 97°]", "Bi": "6 Sc at 3.18 Å and 6 Bi at 3.44 Å [anticuboctahedron]", "Sb": "6 Sc at 3.06 Å and 6 Sb at 3.44 Å [anticuboctahedron]"}, "lowest_mixture_of_other_formulas": [{"formula": "Sc2CBi", "space_group": "P6_3/mmc", "share_of_atoms": 0.5, "formation_energy_eV_per_atom": -0.779, "structure_is_from": "OQMD"}, {"formula": "Sc3C4", "space_group": "P4/mnc", "share_of_atoms": 0.175, "formation_energy_eV_per_atom": -0.554, "structure_is_from": "the Materials Project"}, {"formula": "Sc4CSb2", "space_group": "I4/mmm", "share_of_atoms": 0.175, "formation_energy_eV_per_atom": -0.993, "structure_is_from": "OQMD"}, {"formula": "ScSb", "space_group": "Fm-3m", "share_of_atoms": 0.15, "formation_energy_eV_per_atom": -1.121, "structure_is_from": "the Materials Project"}], "energy_above_that_mixture_meV_per_atom": 2}, "notes_on_the_results": {"notes": ["Through its 3 C, each Sc shares edges with 3 Sc, and corners with 9 Sc (Sc–C–Sc 95 to 179°). That count leaves out Bi and Sb.", "The formation energy is relative to hcp Sc (ferromagnetic in r²SCAN, unlike the real metal; the moments lower that metal by about 40 meV per Sc atom), graphite, rhombohedral Bi and rhombohedral Sb.", "No lower state came from starting with parallel spins."]}, "run_times": {"relaxation_and_ground_state": ["The learned potential PET-MAD, first guess at the structure, which DFT may not use (8 atoms): 12 s on 4 vCPUs (AMD EPYC).", "r²SCAN single point, 5 runs (8 atoms): from 10 s (300 k-points, light settings) to 21 s (784 k-points) on 4 vCPUs (AMD EPYC), summing to 76 s.", "r²SCAN relaxation (8 atoms, 363 k-points, 4 steps): 20 s on 4 vCPUs (AMD EPYC).", "r²SCAN single point with band energies (8 atoms, 432 k-points, bands at 144 k-points): 28 s on 4 vCPUs (AMD EPYC).", "r²SCAN single point with density of states (8 atoms, 162 k-points, 1,296-point k-mesh for the density of states): 16 s on 4 vCPUs (AMD EPYC).", "r²SCAN+SOC single point with density of states (8 atoms, 162 k-points, 1,296-point k-mesh for the density of states): 24 s on 16 vCPUs (AMD EPYC).", "Together these used 17 vCPU-minutes."]}}